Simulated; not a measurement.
{"formula": "MoSBr", "space_group": "F-43m", "property": "lattice thermal conductivity", "of": {"temperature_K": 300}, "method": {"name": "the phonons' Boltzmann equation with three-phonon, four-phonon and isotope scattering, and wave-like tunnelling between branches, on forces from r²SCAN", "program": "The DFT code, phono3py 4.13 and FourPhonon 1.3, with our own scripts for the force constants", "known_error": "In our test of r²SCAN near 300 K on 44 crystals that are bonded in three dimensions, it lay typically 13% above single crystals' measured values and 50% above polycrystals', and one in ten was off by a factor of 2."}, "notes": ["The crystal is taken as perfectly ordered, and any mixing of its elements on one kind of site, as in a solid solution, would usually lower the conductivity, and greatly if their masses differ widely.", "The conductivity is a mean over directions, for the perfect lattice as it is at 0 K, whether or not that survives to this temperature.", "The force constants were fitted to the forces in 62 randomly displaced supercells, with Born charges found by perturbation theory with r²SCAN.", "The strongest bonds set the cubic forces' share, which says little of a loosely held atom.", "The carriers' medians are weighted by the heat that each mode carries, and that of the free path needn't be the product of the other two. These medians follow whichever modes still carry the heat, so more scattering can raise them.", "Branches are counted from the lowest at each wavevector.", "The phonons' mesh has 729 wavevectors, and a listed mode's share of the heat is that of all its equivalent wavevectors together. The modes nearest Γ also stand for the longer waves that the mesh misses, so their shares, and those of the lowest frequencies, depend on the mesh.", "Tunnelling between branches is in the conductivity, and is left out of the shares of the heat and of the medians.", "Wavevectors q are in the reciprocal axes of the conventional cell."], "structure": {"cell": {"a": 10.027}, "sites": [["Mo", "16e", 0.0976, 0.0976, 0.0976], ["S", "16e", 0.8689, 0.8689, 0.8689], ["Br", "16e", 0.3718, 0.3718, 0.3718]], "relaxed_in": "r²SCAN", "starting_structure": "a calculated one from the Materials Project"}, "values": {"conductivity_W_per_m_K": 5.4, "isotopically_pure_conductivity_W_per_m_K": 5.5, "conductivity_in_100_nm_grains_W_per_m_K": 3.4, "frequency_below_which_heat_is_carried_in_100_nm_grains_cm-1": {"50%": 59, "90%": 106}, "percent_of_heat_by_the_lowest_three_branches_in_100_nm_grains": 85, "lattice_thermal_diffusivity_mm2_per_s": 3.1, "isochoric_heat_capacity_MJ_per_m3_K": 1.75, "heat_carriers": {"median_free_path_nm": 54, "median_speed_km_per_s": 2.4, "median_lifetime_ps": 20, "percent_of_heat_capacity_that_carries_half_the_heat": 1.6}, "frequency_below_which_heat_is_carried_cm-1": {"50%": 52, "90%": 89}, "percent_of_heat_by_frequency_cm-1": {"0 to 20": 6, "20 to 40": 20, "40 to 60": 37, "60 to 80": 22, "80 to 100": 8, "100 to 120": 3, "over 120": 5}, "percent_of_heat_by_branch": {"1": 28, "2": 35, "3": 27, "4": 2, "5": 1, "6": 2, "7 to 36": 5}, "modes_that_carry_the_most_heat": [{"branch": 3, "at": "q = (1/3, 1/9, 1/9)", "equivalent_wavevectors": 24, "frequency_cm-1": 52, "speed_km_per_s": 3.9, "lifetime_ps": 25, "percent_of_heat": 5.1}, {"branch": 3, "at": "q = (1/9, 1/9, 1/9)", "equivalent_wavevectors": 8, "frequency_cm-1": 29, "speed_km_per_s": 4.5, "lifetime_ps": 31, "percent_of_heat": 3.9}, {"branch": 3, "at": "q = (2/9, 2/9, 0)", "equivalent_wavevectors": 12, "frequency_cm-1": 45, "speed_km_per_s": 4.0, "lifetime_ps": 28, "percent_of_heat": 3.2}, {"branch": 1, "at": "q = (1/9, 1/9, 1/9)", "equivalent_wavevectors": 8, "frequency_cm-1": 16, "speed_km_per_s": 2.4, "lifetime_ps": 78, "percent_of_heat": 2.9}, {"branch": 2, "at": "q = (1/9, 1/9, 1/9)", "equivalent_wavevectors": 8, "frequency_cm-1": 16, "speed_km_per_s": 2.4, "lifetime_ps": 78, "percent_of_heat": 2.9}, {"branch": 2, "at": "q = (1/3, 1/9, 1/9)", "equivalent_wavevectors": 24, "frequency_cm-1": 33, "speed_km_per_s": 2.6, "lifetime_ps": 30, "percent_of_heat": 2.6}, {"branch": 2, "at": "q = (4/9, 2/9, 0)", "equivalent_wavevectors": 24, "frequency_cm-1": 46, "speed_km_per_s": 2.6, "lifetime_ps": 30, "percent_of_heat": 2.4}, {"branch": 3, "at": "q = (2/9, 0, 0)", "equivalent_wavevectors": 6, "frequency_cm-1": 30, "speed_km_per_s": 4.0, "lifetime_ps": 32, "percent_of_heat": 2.3}], "heat_capacity_weighted_anharmonic_linewidth_percent_of_frequency": 0.67, "cubic_forces_at_classical_thermal_displacements_percent_of_harmonic": 12, "four_phonon_percent_of_heat_carrying_phonons_scattering": 3, "tunnelling_percent_of_conductivity": 2}, "ground_state": {"method": "r²SCAN", "program": "dft", "energy_above_hull_meV_per_atom": 0, "magnetic_order": "none"}, "notes_on_the_results": {"notes": ["The conductivity would be 3% higher without four-phonon scattering, and 1% lower in the relaxation-time approximation.", "Our own correction for the longest sound waves, which phono3py's mesh samples poorly, gives 9% of the conductivity.", "The grains' walls are taken to scatter every phonon. The conductivity in grains includes 0.10 W/(m K) of tunnelling, which was calculated again with the walls' scattering added to the modes' widths.", "By the fitted force constants, the lowest optical mode at Γ is 109 cm⁻¹, with 38% of its kinetic energy on Mo, 38% on Br and 24% on S; and the lowest mode of the waves that double the cell, at L, is 56 cm⁻¹, moving the atoms mostly across the wavevector, with 47% of its kinetic energy on Mo, 36% on Br and 17% on S. A mode can be low because its atoms are heavy, so these shares needn't show which atom is held most loosely.", "A separate calculation of its harmonic spectrum, by frozen waves, found no imaginary mode at its own wavevectors.", "The remaining notes are on the crystal's structure and ground state.", "At its size, the gap in r²SCAN is typically 20 to 40% too narrow, by our tests, and can be under half the real one."]}, "run_times": {"this_property": ["Drawing of randomly displaced supercells: 1 s on 4 vCPUs (AMD EPYC).", "r²SCAN single point, 58 runs: from 8 s (36 atoms, 12 k-points) to 19 s (36 atoms, 32 k-points) on 16 vCPUs (AMD EPYC), summing to 13 min.", "r²SCAN single point, 8 runs (36 atoms, 9 k-points): 20 to 23 s each on 4 vCPUs (AMD EPYC), summing to 2.8 min.", "r²SCAN DFPT permittivity and Born charges with their ground state (12 atoms, 5×5×5 k-mesh, further k-points of its own for the field's response): 16 s on 16 vCPUs (AMD EPYC).", "phono3py and FourPhonon, phonon Boltzmann transport with three-phonon scattering and randomly sampled four-phonon processes, after a fit of force constants to given forces (12 atoms, 729 three-phonon q-points): 1.8 min on 16 vCPUs (AMD EPYC).", "Together these used 4.1 vCPU-hours."]}}